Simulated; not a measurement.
{"formula": "Na3Sn2ClF6", "space_group": "R-3c", "property": "relaxed structure and ground state", "method": {"name": "rev-vdW-DF2", "program": "VASP 6.6.1", "in_general": "The crystal is relaxed with density functional theory in VASP, a plane-wave PAW code, using rev-vdW-DF2, a nonlocal van der Waals functional, with spin. DFT starts from a learned potential's guess (PET-MAD or PET-OMat) where that lies near the starting structure, and from the starting structure too where the guess goes far. A few collinear magnetic orders are tried wherever a moment survives, and the relaxation keeps the starting symmetry unless such an order lowers it. All this is at 0 K, for perfectly ordered crystals, without zero-point energy, spin–orbit coupling or a Hubbard U. VASP gives the energies, forces and stresses, and our own optimiser moves the atoms and the cell, with the stress corrected for the finite cutoff."}, "structure": {"cell": {"a": 5.753, "c": 43.415}, "sites": [["Na", "6b", 0, 0, 0], ["Na", "12c", 0, 0, 0.1842], ["Sn", "12c", 0, 0, 0.1077], ["Cl", "6a", 0, 0, 0.25], ["F", "36f", 0.0404, 0.4156, 0.3065]], "relaxed_in": "rev-vdW-DF2", "starting_structure": "a calculated one from the Materials Cloud three-dimensional crystals database, as copied in the data set Massive Atomic Diversity", "before_relaxation": {"space_group": "R-3c", "cell": {"a": 5.726, "c": 43.025}, "sites": [["Na", "6b", 0, 0, 0], ["Na", "12c", 0, 0, 0.1845], ["Sn", "12c", 0, 0, 0.1072], ["Cl", "6a", 0, 0, 0.25], ["F", "36f", 0.0418, 0.4178, 0.3062]]}}, "values": {"volume_Å3_per_atom": 17.28, "density_g_per_cm3": 3.65, "formation_energy_eV_per_atom": -2.486, "band_gap_eV": 3.22, "least_direct_gap_eV": 3.44, "magnetic_order": "none"}, "notes_on_the_results": {"notes": ["Relaxed Na₃Sn₂ClF₆: space group R-3c, 24 atoms in the primitive cell, 17.28 Å³ per atom, 3.65 g/cm³", "Neighbours: Na1 has 6 F at 2.28 Å [NaF₆ octahedron, angles 84 to 96°]. Na2 has 6 F (3 at 2.32 and 3 at 2.49 Å) and 1 Cl at 2.85 Å. Sn has 3 F at 2.11 Å [SnF₃ trigonal pyramid]. Cl has 2 Na at 2.85 Å (180° apart). F has 1 Sn at 2.11 Å and 3 Na (1 at 2.28, 1 at 2.32 and 1 at 2.49 Å). The shortest Na–Sn distance is 3.32 Å, Na–Na 3.41 Å and Sn–Sn 3.94 Å.", "Formation energy: −2.486 eV per atom, from bcc Na (space group Im-3m), grey Sn (space group Fd-3m), Cl₂ molecules and F₂ molecules.", "Magnetism: no moments survive from a start with parallel spins.", "Band gap (rev-vdW-DF2): 3.22 eV, indirect, from the zone-boundary point k = (0, 0.5, 1) to a point near k = (0.32, 0.34, 1). The least direct gap is 3.44 eV, at a point near k = (0.25, 0.37, 1). Here k is in the reciprocal axes of the conventional cell."]}, "run_times": {"this_calculation": ["The learned potential PET-MAD, first guess at the structure, which DFT may not use (24 atoms): 10 s on 4 vCPUs (Intel Xeon).", "VASP, rev-vdW-DF2 single point, 2 runs (24 atoms): 90 s (16 k-points, spin-polarised, light settings) and 98 s (64 k-points) on 32 vCPUs (AMD EPYC).", "The learned potential PET-OMat, finite-difference Hessian to precondition DFT's relaxation (24 atoms): 10 s on 4 vCPUs (Intel Xeon).", "VASP, rev-vdW-DF2 relaxation (24 atoms, 16 k-points, 3 steps): 3.2 min on 32 vCPUs (AMD EPYC).", "VASP, rev-vdW-DF2 single point with band energies (24 atoms, 25 k-points, bands at 128 k-points): 12 min on 32 vCPUs (AMD EPYC).", "Together these used 9.7 vCPU-hours."]}}